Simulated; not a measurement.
{"material": "amorphous C₉₅H₅ at 3.254 g/cm³", "family": "covalent amorphous films", "design": {"base": "C", "second": "H", "second_percent": 5, "third": null, "third_percent": 0, "fourth": null, "fourth_percent": 0, "packing": 96}, "nominal_atomic_percent": {"C": 95.0, "H": 5.0}, "method": "One cell of this glass, which learned potentials quenched from the melt and DFT then relaxed. One cell's values scatter about the glass's. Springs hindered gas molecules from forming while it was hot, and where there is Si they also hinder any O from bonding to C or H. The density is an input. So fast a quench leaves far more dangling bonds than a real film has, and the composition may really crystallise or unmix. VASP then calculated the cells in r²SCAN+rVV10 at one k-point, without spin. A cell counts as relaxed if no force is over 0.15 eV/Å. A learned potential proposes how the ions follow a strain or a field, and directions in which it slides are pinned. That can leave one cell's modulus a fifth too high. The moduli are Voigt's averages, an upper bound. Neighbours are counted within 0.4 Å of the sum of their covalent radii but not across four-membered rings, and their means are over the atoms other than hydrogen. The mean bond length averages each kind of bond's median, and leaves out bonds to hydrogen. The formation energy is from the elements' crystals and molecules, whose runs had their own cutoff and k-meshes, with no correction. The electrons' responses are plain r²SCAN's. The spectrum is of independent electrons on a finer mesh, with the empty bands raised by HSE06's shift. The index is at 633 nm, from ε∞ in a finite field, with that spectrum's dispersion. A defect's absorption can pull a cell's index below √ε∞.", "check_against_measurements": {"summary": "Against measurements on deposited films, at their measured densities, this method's mean error, and its root-mean-square error in a change, were: Young's modulus 15% high and 31% (9 cases, and 4 with no value); index 31% high and 76% (10 cases, and 7 with no value); dielectric constant κ 4% low and 23% (13 cases, and 1 with no value). Over amorphous materials of all sorts, they were 1% high and 2% for 50 bond lengths, and 1% high and 13% for 53 coordination numbers. The index did no better than predicting no change. No formation energy or thermal conductivity was compared.", "properties": {"Young's modulus": {"bar": "missed, with an error in a change of 31%, against a bar of 22% and 143% for predicting no change", "least_change_taken_as_resolved": "37%"}, "dielectric constant κ": {"bar": "missed, with an error in a change of 23%, against a bar of 15% and 40% for predicting no change", "least_change_taken_as_resolved": "27%"}, "mean bond length": {"bar": "missed, with an error in a change of 2.7% among films, against a bar of 2% and 22% for predicting no change", "least_change_taken_as_resolved": "4%"}, "mean coordination number": {"bar": "missed, with an error in a change of 13% (15% among films), against a bar of 10% and 69% for predicting no change", "least_change_taken_as_resolved": "17%"}}, "failed": {"refractive index": "an error in a change of 76%, against a bar of 3.5% and 18% for predicting no change"}}, "atoms_in_the_cell": {"C": 100, "H": 6}, "density_g_per_cm3": 3.254, "youngs_modulus_gpa": 836.002, "mean_coordination": 3.8, "mean_bond_length_angstrom": 1.502, "formation_energy_ev_per_atom": 0.547, "pressure_gpa": 28.29, "bulk_modulus_gpa": 428.972, "shear_modulus_gpa": 355.687, "hse06_gap_between_levels_at_gamma_ev": 0.378, "failures": ["It gave no response to a field. Its gap in r²SCAN is under 0.25 eV, which is too narrow for a finite field."], "structure_from_the_learned_potential": {"cubic_cell_side_angstrom": 8.509, "positions_angstrom": {"C": [[0.533, 2.115, 2.38], [5.932, 8.183, 3.562], [8.354, 8.409, 3.121], [2.081, 5.877, 1.512], [1.022, 6.735, 1.883], [7.615, 8.483, 8.147], [5.027, 5.973, 3.923], [8.457, 5.5, 7.619], [1.91, 4.086, 3.651], [4.777, 5.942, 2.375], [2.068, 3.345, 4.989], [4.333, 6.49, 7.978], [6.138, 8.171, 2.086], [0.149, 5.876, 4.757], [3.641, 1.133, 5.797], [4.703, 0.48, 8.508], [6.736, 1.794, 2.828], [5.986, 1.426, 5.139], [5.483, 1.096, 7.368], [4.082, 1.698, 2.069], [8.113, 1.408, 3.262], [0.654, 2.016, 7.181], [5.262, 7.483, 0.106], [5.441, 7.042, 1.512], [1.228, 1.134, 6.096], [6.046, 5.639, 1.663], [2.62, 2.852, 7.878], [5.272, 2.959, 0.232], [7.509, 7.734, 2.15], [4.435, 1.538, 3.403], [2.426, 0.253, 6.115], [2.785, 1.737, 1.637], [3.499, 1.438, 4.356], [1.293, 3.35, 7.336], [2.782, 8.044, 7.345], [7.443, 5.514, 2.335], [7.321, 1.165, 0.609], [5.802, 1.146, 3.767], [7.326, 1.873, 5.539], [5.015, 7.671, 5.828], [7.893, 4.095, 2.147], [3.603, 2.462, 6.736], [5.063, 0.632, 6.037], [6.369, 7.053, 6.345], [5.035, 5.182, 8.019], [0.565, 8.438, 8.203], [5.004, 2.493, 7.322], [7.288, 7.505, 3.641], [4.826, 7.421, 4.193], [1.938, 4.777, 0.668], [3.774, 5.436, 4.634], [0.974, 1.334, 8.496], [5.058, 1.627, 1.038], [7.705, 2.161, 6.922], [0.021, 2.045, 0.949], [6.336, 5.34, 4.461], [5.833, 3.39, 6.532], [1.319, 1.946, 4.886], [1.104, 7.712, 2.866], [6.288, 1.087, 1.587], [3.293, 0.446, 8.319], [2.107, 5.46, 6.495], [6.946, 1.208, 7.71], [0.677, 4.328, 8.416], [0.742, 6.849, 5.524], [2.431, 1.572, 0.216], [4.143, 4.463, 5.587], [0.092, 4.541, 5.428], [3.443, 7.512, 3.214], [5.248, 4.726, 6.532], [8.359, 2.121, 4.557], [3.843, 7.07, 6.684], [4.369, 4.121, 0.314], [2.048, 7.551, 5.18], [6.625, 3.312, 2.76], [7.101, 3.526, 7.193], [3.025, 3.969, 0.266], [8.097, 6.562, 1.461], [7.639, 4.785, 6.552], [2.849, 5.045, 3.537], [8.103, 3.557, 0.764], [0.986, 6.364, 6.949], [2.167, 1.193, 3.883], [6.171, 2.873, 5.238], [3.221, 6.022, 2.493], [7.51, 6.056, 3.813], [2.183, 8.043, 3.778], [1.422, 7.526, 7.72], [0.514, 3.664, 3.049], [6.346, 5.153, 0.296], [2.977, 6.364, 5.649], [1.848, 1.637, 2.567], [6.67, 3.814, 4.172], [6.692, 7.325, 7.91], [6.758, 3.722, 0.102], [8.192, 3.592, 4.341], [3.411, 3.379, 5.638], [6.393, 5.561, 5.99], [1.398, 4.182, 6.042], [7.466, 6.163, 0.017]], "H": [[3.48, 6.446, 0.135], [2.723, 5.17, 7.321], [5.71, 3.587, 2.262], [0.414, 0.425, 5.902], [7.177, 7.542, 5.808], [3.691, 8.112, 2.348]]}}, "structure_relaxed_by_dft": {"cubic_cell_side_angstrom": 8.509, "positions_angstrom": {"C": [[0.527, 2.113, 2.369], [5.941, 8.187, 3.568], [8.35, 8.435, 3.109], [2.085, 5.9, 1.515], [1.02, 6.747, 1.883], [7.607, 8.478, 8.164], [5.036, 5.975, 3.926], [8.459, 5.49, 7.622], [1.913, 4.086, 3.645], [4.766, 5.944, 2.381], [2.065, 3.336, 4.992], [4.334, 6.496, 7.978], [6.133, 8.17, 2.101], [0.154, 5.869, 4.754], [3.64, 1.125, 5.79], [4.717, 0.481, 0.003], [6.733, 1.8, 2.834], [5.983, 1.43, 5.138], [5.487, 1.095, 7.358], [4.078, 1.702, 2.073], [8.111, 1.416, 3.26], [0.662, 2.013, 7.181], [5.261, 7.484, 0.12], [5.443, 7.023, 1.529], [1.22, 1.132, 6.093], [6.045, 5.628, 1.665], [2.63, 2.837, 7.892], [5.275, 2.951, 0.232], [7.508, 7.742, 2.157], [4.436, 1.534, 3.409], [2.424, 0.254, 6.105], [2.778, 1.723, 1.631], [3.499, 1.431, 4.361], [1.3, 3.353, 7.343], [2.792, 8.045, 7.332], [7.446, 5.51, 2.332], [7.316, 1.152, 0.611], [5.802, 1.144, 3.773], [7.322, 1.889, 5.536], [5.019, 7.672, 5.818], [7.89, 4.089, 2.143], [3.609, 2.456, 6.74], [5.066, 0.636, 6.025], [6.361, 7.05, 6.352], [5.035, 5.191, 8.028], [0.562, 8.427, 8.191], [5.007, 2.486, 7.319], [7.314, 7.517, 3.655], [4.839, 7.42, 4.198], [1.944, 4.807, 0.663], [3.769, 5.444, 4.636], [0.968, 1.33, 8.489], [5.06, 1.621, 1.038], [7.705, 2.164, 6.925], [0.015, 2.034, 0.946], [6.345, 5.343, 4.462], [5.836, 3.39, 6.537], [1.312, 1.941, 4.884], [1.106, 7.746, 2.831], [6.282, 1.084, 1.595], [3.293, 0.442, 8.314], [2.122, 5.445, 6.498], [6.953, 1.2, 7.705], [0.674, 4.331, 8.415], [0.744, 6.83, 5.526], [2.43, 1.564, 0.214], [4.147, 4.461, 5.586], [0.089, 4.536, 5.439], [3.451, 7.526, 3.221], [5.243, 4.725, 6.537], [8.362, 2.13, 4.549], [3.848, 7.079, 6.683], [4.367, 4.117, 0.307], [2.037, 7.557, 5.174], [6.621, 3.318, 2.766], [7.1, 3.526, 7.204], [3.019, 3.961, 0.295], [8.095, 6.56, 1.458], [7.641, 4.776, 6.559], [2.847, 5.046, 3.537], [8.1, 3.547, 0.765], [0.997, 6.344, 6.943], [2.156, 1.184, 3.885], [6.185, 2.873, 5.236], [3.22, 6.038, 2.503], [7.527, 6.055, 3.8], [2.182, 8.08, 3.771], [1.425, 7.519, 7.719], [0.525, 3.66, 3.036], [6.345, 5.15, 0.295], [2.986, 6.359, 5.64], [1.834, 1.616, 2.554], [6.673, 3.823, 4.172], [6.684, 7.318, 7.916], [6.752, 3.716, 0.11], [8.195, 3.594, 4.336], [3.414, 3.379, 5.635], [6.398, 5.556, 5.994], [1.405, 4.172, 6.047], [7.468, 6.162, 0.018]], "H": [[3.467, 6.436, 0.114], [2.749, 5.16, 7.313], [5.705, 3.589, 2.261], [0.404, 0.427, 5.903], [7.171, 7.543, 5.818], [3.722, 8.118, 2.354]]}}, "run_times": ["melt and quenches on learned NEPs in LAMMPS, and an anneal on PET-MAD-S 1.6, 6 runs (101 to 106 atoms): 6,155 to 6,632 s each on 4 vCPUs (AMD EPYC).", "r²SCAN+rVV10 relaxation in VASP, 6 runs (101 to 106 atoms): 161 to 1,850 s each on 16 vCPUs (AMD EPYC, Intel Xeon).", "r²SCAN response to a field in VASP, with no result, 3 runs: 66 to 185 s each on 16 vCPUs (AMD EPYC, Intel Xeon).", "r²SCAN+rVV10 elastic constants in VASP, 6 runs (101 to 106 atoms): 411 to 1,973 s each on 16 vCPUs (AMD EPYC, Intel Xeon).", "HSE06 levels in VASP, 4 runs (101 to 106 atoms): 52 to 277 s each on 16 vCPUs (AMD EPYC).", "r²SCAN optical spectrum in VASP, 4 runs (101 to 106 atoms): 226 to 703 s each on 16 vCPUs (AMD EPYC).", "r²SCAN response to a field in VASP (102 atoms): 1,029 s on 16 vCPUs (Intel Xeon).", "r²SCAN+rVV10 force constants in VASP (102 atoms): 640 s on 16 vCPUs (AMD EPYC)."]}